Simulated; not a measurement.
{"formula": "MoSi2", "space_group": "I4/mmm", "property": "relaxed structure and ground state", "method": {"name": "LAK", "program": "VASP 6.6.1", "in_general": "The crystal is relaxed with density functional theory in VASP, a plane-wave PAW code, using LAK, a meta-GGA functional, with spin. DFT starts from a learned potential's guess (PET-MAD or PET-OMat) where that lies near the starting structure, and from the starting structure too where the guess goes far. A few collinear magnetic orders are tried wherever a moment survives, and the relaxation keeps the starting symmetry unless such an order lowers it. All this is at 0 K, for perfectly ordered crystals, without zero-point energy, spin–orbit coupling, a Hubbard U or long-range dispersion forces. VASP gives the energies, forces and stresses, and our own optimiser moves the atoms and the cell, with the stress corrected for the finite cutoff."}, "structure": {"cell": {"a": 3.216, "c": 7.848}, "sites": [["Mo", "2a", 0, 0, 0], ["Si", "4e", 0, 0, 0.3352]], "relaxed_in": "LAK", "starting_structure": "a measured one from the Crystallography Open Database", "before_relaxation": {"space_group": "I4/mmm", "cell": {"a": 3.2, "c": 7.861}, "sites": [["Mo", "2a", 0, 0, 0], ["Si", "4e", 0, 0, 0.333]]}}, "values": {"volume_Å3_per_atom": 13.52, "density_g_per_cm3": 6.23, "formation_energy_eV_per_atom": -0.389, "band_gap_eV": 0.0, "magnetic_order": "none"}, "measured": ["Measured at an unlisted temperature: a = 3.200 Å and c = 7.861 Å (Zeitschrift für Physikalische Chemie (Leipzig) 128, 39, 1927; COD 1010282). Cells that old were often given in kX units, and so may be 0.2% too short. The relaxed volume is 0.8% larger. In the measured cell, the relaxed fractional coordinates put every atom within 0.02 Å of its measured place."], "notes_on_the_results": {"notes": ["Relaxed MoSi₂: space group I4/mmm, 3 atoms in the primitive cell, 13.52 Å³ per atom, 6.23 g/cm³", "Neighbours: Mo has 10 Si (8 at 2.62 and 2 at 2.63 Å) and 4 Mo at 3.22 Å. Si has 5 Si (1 at 2.59 and 4 at 2.64 Å) and 5 Mo (4 at 2.62 and 1 at 2.63 Å).", "Formation energy: −0.389 eV per atom, from bcc Mo (space group Im-3m) and Si (space group Fd-3m).", "Magnetism: no moments. No lower state came from starting with parallel spins.", "Band gap (LAK): none, so it is a metal. Its electrons could fill whole bands, but these overlap the next by at least 0.99 eV. The density of states at the Fermi level, averaged over about 0.1 eV, is 0.06 per eV per atom."]}, "run_times": {"this_calculation": ["VASP, LAK single point, 3 runs (3 atoms, light settings): from 19 s (576 k-points) to 40 s (576 k-points, spin-polarised) on 4 vCPUs (AMD EPYC), summing to 88 s.", "The learned potential PET-OMat, finite-difference Hessian to precondition DFT's relaxation, 2 runs (3 atoms): 10 to 12 s each on 4 vCPUs (Intel Xeon).", "VASP, LAK relaxation (3 atoms, 512 k-points, 3 steps): 71 s on 4 vCPUs (AMD EPYC).", "VASP, LAK relaxation (3 atoms, 3,087 k-points, 3 steps): 92 s on 16 vCPUs (AMD EPYC).", "VASP, LAK single point with band energies (3 atoms, 1,125 k-points, bands at 284 k-points): 98 s on 4 vCPUs (AMD EPYC).", "Together these used 43 vCPU-minutes."]}}